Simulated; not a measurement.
{"formula": "BaPd2Ge2", "space_group": "Cmcm", "property": "optical response and colour of a metal", "method": {"name": "r²SCAN", "program": "dft", "known_error": "In our tests on 21 metals, its reflectance near 633 nm missed the measured one by 4 percentage points in the median, but by 19 to 28 in copper, TiN and AuAl₂, and in an earlier test by 38 in VN."}, "notes": ["The spectrum is that of independent particles, without local fields or spin–orbit coupling. The free electrons' damping isn't calculated, but taken as 0.1 eV. The transitions between bands are smeared by 0.1 eV, and their lifetimes, which would smooth peaks and dips, are left out.", "A reflectance is a flat surface's at normal incidence, and the colour is that of its mirror reflection in daylight. They and ε are means over polarisations. The film is free-standing and has that mean ε, and the sunlight is AM1.5G. The sphere is far smaller than the wavelength, and a value for a range is a mean over photon energy.", "The lowest plasmon is taken as the first energy at which ε₁ rises through zero with an ε₂ under 2, or under 5 if that zero is sharp. The strongest peak of energy loss can lie far higher. Over 8 eV ε₁ often grazes zero, so the plasmon can be many eV wide, and another zero could have counted. Its energy hasn't been tested against measurement."], "structure": {"cell": {"a": 7.092, "b": 5.805, "c": 11.305}, "sites": [["Ba", "4c", 0, 0.2112, 0.25], ["Pd", "8e", 0.2025, 0, 0], ["Ge", "8f", 0, 0.3113, 0.578]], "relaxed_in": "r²SCAN", "starting_structure": "a calculated one from the Alexandria database"}, "values": {"unscreened_plasma_energy_of_free_electrons_eV": 3.19, "least_unscreened_plasma_energy_over_polarisations_eV": 2.82, "polarisation_of_plasmon_and_onset": "along c", "lowest_plasmon_eV": 11.97, "interband_onset_eV": null, "reflectance_percent": {"450 nm": 40, "550 nm": 45, "633 nm": 52, "650 nm": 53}, "permittivity_at_633_nm": {"ε1": -4.2, "ε2": 15}, "interband_ε2": {"0.5 eV": 20, "0.75 eV": 17, "1 eV": 18, "1.25 eV": 18, "1.5 eV": 22, "2 eV": 14, "3 eV": 9.1, "5 eV": 5.2}, "plasmonic_quality_−ε1/ε2_at_633_nm": 0.28, "colour_CIELAB": {"L*": 74, "a*": 3, "b*": 7, "C*": 8}, "sunlight_absorbed_by_an_opaque_piece_percent": 51, "daylight_through_a_10_nm_film_percent": 37, "width_of_hyperbolic_range_eV": 0.0, "absorption_of_a_small_sphere_in_water_um2_per_um3": {"400 to 700 nm": 20, "700 to 1350 nm": 6.5}, "mean_interband_ε2_from_800_to_2500_nm": 18}, "ground_state": {"method": "r²SCAN", "program": "dft", "energy_above_hull_meV_per_atom": 0, "magnetic_order": "none"}, "notes_on_the_results": {"notes": ["The free electrons' plasma energy is 3.19 eV (2.8 along a, 3.3 along b and 3.4 along c). The plasmon is given for light polarised along c, where the crystal conducts best. That polarisation's ε₁ first rises through zero at 1.17 eV, but with an ε₂ of 11 that is too damped to count as a plasmon. The lowest zero that is sharp, or has little loss, is the plasmon at 11.97 eV.", "Up to 8 eV, the mean ε₂ of the transitions between bands has a local peak of 27 at 1.6 eV. For light polarised along c, the ε₂ of the transitions between bands is already over 1 at 0.3 eV, the lowest energy that is looked at, so no onset is given. A clear window, in which it stays under 1 just above the plasmon, is looked for only where the plasmon lies under 5 eV.", "At 633 nm, by axis, ε is −10 + 22i along a, −5.6 + 16i along b and 3.0 + 7.7i along c. Depending on the polarisation, it reflects 65% along a, 58% along b and 32% along c, a contrast of 33 points.", "The absorption of a small sphere of it in water has no strong, clear peak between 0.5 and 5 eV, but rises to 70 μm² per μm³ by 5 eV. The sphere's plasmon needs ε₁ near −3.5 and a small ε₂.", "From 1.67 eV to 6.00 eV, ε₁ is negative for one polarisation and positive for another, and that is the widest of several such stretches. But to count as hyperbolic it has to be larger in size than ε₂ in both, and no such range is 0.05 eV wide. Within that stretch it comes nearest at 2.28 eV, where ε is −5.3 + 11i along a, −0.81 + 12i along b and 3.6 + 7.5i along c."]}, "run_times": {"this_property": ["r²SCAN single point with independent-particle optics (10 atoms, 256 k-points, 128-point k-mesh for the optics, 172 bands, k·p interpolation between the k-points): 3.0 min on 4 vCPUs (AMD EPYC)."]}}